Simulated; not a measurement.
{"formula": "CaRh2IrC", "space_group": "P4/mmm", "property": "relaxed structure and formation energy", "method": {"name": "r²SCAN", "program": "our DFT code", "known_error": "On alloys and other crystals with few anions or none in our tests, it missed measured formation enthalpies by 0.05 eV per atom and volumes by 1.5% on average. Its competing phases and elements may have used any of our builds. Put on one zero, their energies agreed within 0.13 meV per atom in nine of ten, but about one magnetic run in fifty ended in another state."}, "notes": ["A learned potential took the relaxation's first steps, and DFT finished it. No distortion of lower symmetry was looked for, except any that an order of spins or orbitals brings, so the crystal may be unstable against one.", "The values with spin–orbit coupling rest on a further run, with no atom moved and the spins started along c. All the others leave it out. In our tests on six compounds, our DFT code and VASP differed by 0.01 eV per atom on average in the coupling's effect on the formation energy.", "The hull is built from a list of measured and predicted phases of these elements, in the same method. Most of those were relaxed by a learned potential and then loosely by DFT, which in a few left the potential's cell as it was.", "In our tests the cohesive energies of 22 transition metals missed by 0.4 eV per atom on average, and a compound carries its elements' errors in proportion.", "The states at the Fermi level are averaged over about 0.1 eV.", "Our list of phases has no other structure of this formula, so none was compared."], "caution": "Some of these results are doubtful; see the notes after them.", "structure": {"cell": {"a": 4.185, "c": 4.061}, "sites": [["Ca", "1a", 0, 0, 0], ["Rh", "2e", 0, 0.5, 0.5], ["Ir", "1c", 0.5, 0.5, 0], ["C", "1d", 0.5, 0.5, 0.5]], "relaxed_in": "r²SCAN", "before_relaxation": {"source": "a calculated one from the Alexandria database", "space_group": "P4/mmm", "cell": {"a": 4.221, "c": 4.101}, "sites": [["Ca", "1a", 0, 0, 0], ["Rh", "2e", 0, 0.5, 0.5], ["Ir", "1c", 0.5, 0.5, 0], ["C", "1d", 0.5, 0.5, 0.5]]}}, "values": {"formation_energy_eV_per_atom": -0.223, "energy_above_hull_meV_per_atom": 84, "cohesive_energy_eV_per_atom": 5.76, "band_gap_eV": 0.0, "states_at_fermi_level_per_eV_per_atom": 0.68, "unenhanced_sommerfeld_coefficient_mJ_per_K2_per_mol_of_atoms": 1.61, "density_g_per_cm3": 10.51, "volume_Å3_per_atom": 14.22, "magnetic_order": "ferromagnetic", "kind_of_order_is_decided_in_this_method": false, "net_moment_μB_per_formula_unit": 0.2, "formation_energy_with_spin_orbit_eV_per_atom": -0.209, "band_gap_with_spin_orbit_eV": 0.0, "dimensions_of_bonding": 3, "is_polar": false, "nearest_neighbours_Å": {"Ir–C": 2.03, "Rh–C": 2.09, "Ca–Rh": 2.92}, "neighbours": {"Ca": "8 Rh at 2.92 Å and 4 Ir at 2.96 Å [cuboctahedron]", "Rh": "2 C at 2.09 Å (180° apart), 4 Ca at 2.92 Å, 4 Ir at 2.92 Å and 4 Rh at 2.96 Å", "Ir": "2 C at 2.03 Å (180° apart), 8 Rh at 2.92 Å and 4 Ca at 2.96 Å", "C": "2 Ir at 2.03 Å and 4 Rh at 2.09 Å [CIr₂Rh₄ octahedron]"}, "lowest_mixture_of_other_formulas": [{"formula": "CaRh3C", "space_group": "Pm-3m", "share_of_atoms": 0.5, "formation_energy_eV_per_atom": -0.286, "structure_is_from": "OQMD"}, {"formula": "CaIr2", "space_group": "P6_3/mmc", "share_of_atoms": 0.3, "formation_energy_eV_per_atom": -0.545, "structure_is_by_analogy": true}, {"formula": "C", "share_of_atoms": 0.1}, {"formula": "Rh", "share_of_atoms": 0.1}], "energy_above_that_mixture_meV_per_atom": 84}, "notes_on_the_results": {"notes": ["The formation energy is relative to fcc Ca, fcc Rh, fcc Ir and graphite.", "The magnetic order is undecided, since the lowest states are too close to rank with confidence. DFT often gives a metal weak moments that the real one lacks, so this one's may not be real.", "Its states at the Fermi level have no value with spin–orbit coupling, since the ground state and the further runs with it and without it don't all have the same net moment, which may or may not be the coupling's doing."]}, "run_times": {"relaxation_and_ground_state": ["The learned potential PET-MAD, first guess at the structure, which DFT may not use (5 atoms): 10 s on 4 vCPUs (AMD EPYC).", "Our DFT code, r²SCAN single point, 13 runs: from 5 s (5 atoms, 128 k-points, spin-polarised) to 39 s (5 atoms, 1,152 k-points, spin-polarised) on 4 vCPUs, summing to 3.8 min.", "Our DFT code, r²SCAN relaxation (5 atoms, 588 k-points, 4 steps): 14 s on 4 vCPUs (Intel Xeon).", "Our DFT code, r²SCAN single point with band energies (5 atoms, 1,152 k-points, bands at 270 k-points, spin-polarised): 9 s on 16 vCPUs (Intel Xeon).", "Our DFT code, r²SCAN single point with density of states, 2 runs (5 atoms, 250 k-points, 2,000-point k-mesh for the density of states, spin-polarised): 17 to 34 s each on 4 vCPUs.", "Our DFT code, r²SCAN+SOC single point with density of states (5 atoms, 250 k-points, 2,000-point k-mesh for the density of states): 10 s on 16 vCPUs (AMD EPYC).", "Together these used 25 vCPU-minutes."]}}